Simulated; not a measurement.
{"formula": "LiAlP2S6", "space_group": "C2/c", "property": "effective masses", "method": {"name": "r²SCAN+rVV10 without spin–orbit coupling or phonons, as the bare bands' conductivity masses, averaged over each edge's carriers at 300 K", "program": "The DFT code and BoltzTraP2 26.3.1", "known_error": "In our tests against HSE06 with spin–orbit coupling, r²SCAN's mean masses were 8% off for the electrons of 12 semiconductors and 13% off for the holes of nine, which were mostly too light."}, "notes": ["The layers lie in the ab plane.", "A carrier's mass is the harmonic mean over directions.", "The distance to the next band is the least at one k-point, among the states within 0.1 eV of the edge.", "Coordinates of k are in the reciprocal axes of the conventional cell.", "The remaining notes are on the crystal's structure and ground state.", "A real form can lie above another if it is made at high pressure or temperature. DFT can also misrank two forms, as r²SCAN puts rutile above anatase, and hcp Co above bcc.", "The gap in r²SCAN+rVV10 is typically 20 to 30% too narrow, by our tests."], "caution": "The crystal's structure or ground state is in some doubt; see the notes after the results.", "structure": {"cell": {"a": 6.762, "b": 10.319, "c": 11.771, "beta": 94.5}, "sites": [["Li", "4e", 0, 0.1514, 0.25], ["Al", "4e", 0, 0.5162, 0.25], ["P", "8f", 0.1501, 0.1625, 0.7194], ["S", "8f", 0.1509, 0.3304, 0.6283], ["S", "8f", 0.1562, 0.3456, 0.14], ["S", "8f", 0.1946, 0.0036, 0.624]], "relaxed_in": "r²SCAN+rVV10", "starting_structure": "a calculated one from the Materials Project"}, "values": {"electron_mass_mₑ": 0.97, "electron_masses_by_direction_mₑ": {"along b": 0.39, "at 3° from [10−1]": 3.6, "at 27° from [101]": 4.0}, "electron_mass_within_layers_mₑ": 0.71, "electron_density_of_states_mass_mₑ": 3.0, "effective_density_of_conduction_states_at_300_K_per_cm3": 1.3e+20, "conduction_bottom_at": "near k = (0.22, 1, 0.37)", "distance_to_the_next_conduction_band_eV": 0.0, "hole_mass_mₑ": 2.3, "hole_masses_by_direction_mₑ": {"at 20° from a": 1.3, "at 20° from the normal to the ab plane": 2.5, "along b": 5.5}, "hole_mass_within_layers_mₑ": 2.2, "hole_density_of_states_mass_mₑ": 3.6, "effective_density_of_valence_states_at_300_K_per_cm3": 1.7e+20, "valence_top_at": "zone-boundary point k = (0.5, 0.5, 0)", "distance_to_the_next_valence_band_eV": 0.03}, "ground_state": {"method": "r²SCAN+rVV10", "program": "dft", "energy_above_hull_meV_per_atom": 7, "magnetic_order": "none"}, "notes_on_the_results": {"notes": ["The remaining notes are on the crystal's structure and ground state.", "The crystal lies 7 meV per atom above another structure of this formula, one from our own calculations in space group C2."]}, "run_times": {"this_property": ["r²SCAN+rVV10 single point with band energies, 6 runs (20 atoms, 24 k-points): from 9 s (bands at 44 k-points) to 28 s (bands at 320 k-points) on 16 vCPUs (AMD EPYC), summing to 2.0 min.", "r²SCAN+rVV10 single point with band energies (20 atoms, 24 k-points, bands at 1 k-point): 9 s on 4 vCPUs (AMD EPYC).", "BoltzTraP2, band interpolation and Boltzmann transport (20 atoms, 8 bands, 797 irreducible k-points): 22 s on 4 vCPUs (Intel Xeon).", "Together these used 35 vCPU-minutes."]}}